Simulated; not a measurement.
{"formula": "K3SmGa3B12S12I", "space_group": "P6_322", "property": "the gap and the moments in HISS, a hybrid with two range separations", "method": {"name": "a middle-range hybrid, starting from the crystal as relaxed in r²SCAN", "program": "dft", "run_in": "HISS", "in_general": "HISS has exact exchange only at middle range (Lucero et al., 2012). Spin–orbit coupling and zero-point motion are left out. Allowing for those, in our tests it usually beat HSE06 in main-group semiconductors above 1.5 eV (tetrahedral ones mostly within 0.3), copper and silver halides, and wide-gap ionic crystals, though there it stays too narrow. Narrower gaps were too wide, and transition-metal oxides' by up to 3 eV. The DFT code gives the levels and the moments, and our own scripts find the band edges among them.", "caveats": ["The 4f electrons of Sm are held in the core, so these bands lack their levels, some of which may really lie inside a gap.", "Spin–orbit coupling, which is left out, may narrow this gap. In our tests on 207 iodides, pooled over methods from PBE and r²SCAN to hybrids and G₀W₀, it took 0.2 eV off the gap in the median, and up to 0.5.", "The authors of HISS fitted its three parameters partly to the band gaps of a small set of solids, and this crystal may have been among them.", "Our PAW files hold the 4f electrons of Sm in the core, as those of a trivalent ion, so its 4f moments and levels are left out unless a method treats that shell by name."]}, "notes": ["The DFT code calculated the crystal as relaxed in r²SCAN, with no atom moved, in HISS, which has exact exchange only at middle range, on PBE: at most 36%, where two electrons are 0.8 Å apart, and none where they meet or are far apart.", "The 4f electrons of Sm are held in the core, so these bands lack their levels, some of which may really lie inside a gap."], "structure": {"cell": {"a": 12.94, "c": 9.311}, "sites": [["K", "6g", 0.782, 0, 0], ["Sm", "2c", "1/3", "2/3", 0.25], ["Ga", "6g", 0.4601, 0, 0], ["B", "12i", 0.2047, 0.5365, 0.7842], ["B", "12i", 0.2527, 0.5889, 0.6064], ["S", "12i", 0.0671, 0.3936, 0.8212], ["S", "12i", 0.1589, 0.5072, 0.447], ["I", "2b", 0, 0, 0.25]], "relaxed_in": "r²SCAN", "starting_structure": "a measured one from the Crystallography Open Database"}, "values": {"band_gap_by_HISS_in_eV": 3.89, "excess_of_the_least_direct_gap_over_the_band_gap_by_HISS_in_eV": 0}, "notes_on_the_results": {"notes": ["Band gap (HISS): 3.89 eV, direct, at Γ. Spin–orbit coupling, which is left out, may narrow this gap. In our tests on 207 iodides, pooled over methods from PBE and r²SCAN to hybrids and G₀W₀, it took 0.2 eV off the gap in the median, and up to 0.5. r²SCAN's own gap is 2.78 eV, and direct."]}, "run_times": {"this_calculation": ["HISS single point with band energies (64 atoms, 2×2×2 k-mesh, bands at 3 k-points): 15 min on 32 vCPUs (AMD EPYC)."]}}